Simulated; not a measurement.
{"formula": "PtTeSe", "space_group": "P3m1", "property": "optical response and colour of a metal", "method": {"name": "r²SCAN+rVV10", "program": "dft", "known_error": "In our tests on 21 metals, its reflectance near 633 nm missed the measured one by 4 percentage points in the median, but by 19 to 28 in copper, TiN and AuAl₂, and in an earlier test by 38 in VN."}, "notes": ["The spectrum is that of independent particles, without local fields or spin–orbit coupling. The free electrons' damping isn't calculated, but taken as 0.1 eV. The transitions between bands are smeared by 0.1 eV, and their lifetimes, which would smooth peaks and dips, are left out.", "A reflectance is a flat surface's at normal incidence, and the colour is that of its mirror reflection in daylight. They and ε are means over polarisations. The film is free-standing and has that mean ε, and the sunlight is AM1.5G. The sphere is far smaller than the wavelength, and a value for a range is a mean over photon energy. The dip is the lowest clear local minimum from 390 to 750 nm, and its place is only rough.", "Local fields would change ε most for light polarised perpendicular to its layers.", "The lowest plasmon is taken as the first energy at which ε₁ rises through zero with an ε₂ under 2, or under 5 if that zero is sharp. The strongest peak of energy loss can lie far higher. Over 8 eV ε₁ often grazes zero, so the plasmon can be many eV wide, and another zero could have counted. Its energy hasn't been tested against measurement."], "structure": {"cell": {"a": 3.905, "c": 5.142}, "sites": [["Pt", "1a", 0, 0, 0], ["Te", "1b", "1/3", "2/3", 0.2698], ["Se", "1c", "2/3", "1/3", 0.7543]], "relaxed_in": "r²SCAN+rVV10", "starting_structure": "a calculated one from the Materials Project"}, "values": {"unscreened_plasma_energy_of_free_electrons_eV": 3.17, "polarisation_of_plasmon_and_onset": "none, as they are those of the mean ε", "lowest_plasmon_eV": 20.34, "interband_onset_eV": null, "reflectance_percent": {"450 nm": 62, "550 nm": 58, "633 nm": 56, "650 nm": 55}, "permittivity_at_633_nm": {"ε1": 5.1, "ε2": 27}, "dip_in_reflectance": {"wavelength_nm": 740, "reflectance_percent": 53}, "interband_ε2": {"0.5 eV": 13, "0.75 eV": 25, "1 eV": 42, "1.25 eV": 41, "1.5 eV": 28, "2 eV": 27, "3 eV": 13, "5 eV": 7.1}, "colour_CIELAB": {"L*": 81, "a*": -1, "b*": -3, "C*": 3}, "sunlight_absorbed_by_an_opaque_piece_percent": 42, "daylight_through_a_10_nm_film_percent": 16, "width_of_hyperbolic_range_eV": 0.0, "absorption_of_a_small_sphere_in_water_um2_per_um3": {"400 to 700 nm": 12, "700 to 1350 nm": 4.1}, "mean_interband_ε2_from_800_to_2500_nm": 32}, "ground_state": {"method": "r²SCAN+rVV10", "program": "dft", "energy_above_hull_meV_per_atom": 14, "magnetic_order": "none"}, "notes_on_the_results": {"notes": ["The free electrons' plasma energy is 3.17 eV (3.2 across c and 3.1 along c). The mean ε₁ first rises through zero at 0.44 eV, but with an ε₂ of 20 that is too damped to count as a plasmon. The lowest zero that is sharp, or has little loss, is the plasmon at 20.34 eV.", "Up to 8 eV, the mean ε₂ of the transitions between bands has local peaks of 51 at 1.1 eV and 7.4 at 4.7 eV. It is already over 1 at 0.3 eV, the lowest energy that is looked at, so no onset is given. A clear window, in which it stays under 1 just above the plasmon, is looked for only where the plasmon lies under 5 eV.", "At 633 nm, by axis, ε is 1.5 + 30i across c and 12 + 20i along c. Depending on the polarisation, it reflects 59% across c and 49% along c, a contrast of 11 points by the unrounded values.", "Between 0.5 and 5 eV, a small sphere of it in water absorbs with its most prominent peak at 4.00 eV, where its cross-section for each volume is 68 μm² per μm³ and ε is −2.2 + 5.9i for the polarisation that absorbs most. The sphere's plasmon needs ε₁ near −3.5 and a small ε₂.", "From 5.90 eV to 6.76 eV, ε₁ is negative for one polarisation and positive for another, and that is the widest of several such stretches. But to count as hyperbolic it has to be larger in size than ε₂ in both, and no such range is 0.05 eV wide. Within that stretch it comes nearest at 6.20 eV, where ε is 0.44 + 6.1i across c and −0.94 + 5.9i along c."]}, "run_times": {"this_property": ["r²SCAN+rVV10 single point with independent-particle optics (3 atoms, 972 k-points, 51 bands, k·p interpolation between the k-points): 36 s on 4 vCPUs (AMD EPYC)."]}}